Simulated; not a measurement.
{"formula": "Ca6PtAu", "space_group": "Amm2", "property": "relaxed structure and formation energy", "method": {"name": "r²SCAN", "program": "dft", "known_error": "On alloys and other crystals with few anions or none in our tests, it missed measured formation enthalpies by 0.05 eV per atom and volumes by 1.5% on average. Its competing phases and elements may have used one too. Put on one zero, their energies agreed within 0.13 meV per atom in nine of ten, but about one magnetic run in fifty ended in another state."}, "notes": ["A learned potential took the relaxation's first steps, and DFT finished it. No distortion of lower symmetry was looked for, except any that an order of spins or orbitals brings, so the crystal may be unstable against one.", "The values with spin–orbit coupling rest on a further run, with no atom moved. All the others leave it out.", "The hull is built from a list of measured and predicted phases of these elements, in the same method. Most of those were relaxed by a learned potential and then loosely by DFT, which in a few left the potential's cell as it was.", "In our tests the cohesive energies of 22 transition metals missed by 0.4 eV per atom on average, and a compound carries its elements' errors in proportion.", "The states at the Fermi level are averaged over about 0.1 eV.", "A label such as Ca1 counts that element's sites, in the structure's order.", "The formation energy is relative to fcc Ca, fcc Pt and fcc Au.", "Our list of phases has no other structure of this formula, so none was compared."], "structure": {"cell": {"a": 9.447, "b": 4.126, "c": 13.081}, "sites": [["Ca", "2a", 0, 0, 0], ["Ca", "2b", 0.5, 0, 0.1553], ["Ca", "4c", 0.1789, 0, 0.7323], ["Ca", "4c", 0.31, 0, 0.4337], ["Pt", "2a", 0, 0, 0.3409], ["Au", "2b", 0.5, 0, 0.8256]], "relaxed_in": "r²SCAN", "before_relaxation": {"source": "a guess, made by putting other elements into another crystal's structure, and relaxing or resizing it with learned potentials", "space_group": "Amm2", "cell": {"a": 9.563, "b": 4.132, "c": 12.894}, "sites": [["Ca", "2a", 0, 0, 0], ["Ca", "2b", 0.5, 0, 0.1551], ["Ca", "4c", 0.1787, 0, 0.7317], ["Ca", "4c", 0.31, 0, 0.4357], ["Pt", "2a", 0, 0, 0.3384], ["Au", "2b", 0.5, 0, 0.8281]]}}, "values": {"formation_energy_eV_per_atom": -0.563, "energy_above_hull_meV_per_atom": 11, "cohesive_energy_eV_per_atom": 3.26, "band_gap_eV": 0.0, "states_at_fermi_level_per_eV_per_atom": 0.71, "unenhanced_sommerfeld_coefficient_mJ_per_K2_per_mol_of_atoms": 1.67, "density_g_per_cm3": 4.12, "volume_Å3_per_atom": 31.86, "magnetic_order": "none", "formation_energy_with_spin_orbit_eV_per_atom": -0.558, "band_gap_with_spin_orbit_eV": 0.0, "states_at_fermi_level_with_spin_orbit_per_eV_per_atom": 0.69, "dimensions_of_bonding": 3, "is_polar": true, "nearest_neighbours_Å": {"Ca–Pt": 2.93, "Ca–Au": 3.04}, "neighbours": {"Ca1": "2 Pt at 2.93 Å (89° apart) and 4 Ca at 3.69 Å", "Ca2": "2 Au at 3.04 Å (86° apart) and 12 Ca at 3.80 to 4.13 Å", "Ca3": "2 Pt at 3.02 Å, 1 Au at 3.27 Å and 6 Ca at 3.38 to 3.89 Å", "Ca4": "2 Au at 3.08 Å, 1 Pt at 3.17 Å and 11 Ca at 3.57 to 4.13 Å", "Pt": "8 Ca (2 at 2.93, 4 at 3.02 and 2 at 3.17 Å)", "Au": "8 Ca (2 at 3.04, 4 at 3.08 and 2 at 3.27 Å)"}, "lowest_mixture_of_other_formulas": [{"formula": "Ca5Au2", "space_group": "C2/c", "share_of_atoms": 0.438, "formation_energy_eV_per_atom": -0.573, "structure_is_from": "the Materials Project"}, {"formula": "Ca5Pt", "space_group": "Pnma", "share_of_atoms": 0.3, "formation_energy_eV_per_atom": -0.432, "structure_is_by_analogy": true}, {"formula": "Ca5Pt2", "space_group": "C2/c", "share_of_atoms": 0.263, "formation_energy_eV_per_atom": -0.738, "structure_is_from": "the Materials Project"}], "energy_above_that_mixture_meV_per_atom": 11}, "notes_on_the_results": {"notes": ["The relaxed crystal is itself among the listed phases, one built by analogy with a form of Ca₆RhPt.", "No lower state came from starting with parallel or opposed spins. The first, coarse run had moments, which died in the relaxation."]}, "run_times": {"relaxation_and_ground_state": ["The learned potential PET-MAD, first guess at the structure, which DFT may not use (8 atoms): 13 s on 4 vCPUs (AMD EPYC).", "r²SCAN single point, 9 runs (8 atoms): from 13 s (144 k-points, light settings) to 79 s (144 k-points, spin-polarised, light settings) on 4 vCPUs (AMD EPYC), summing to 7.6 min.", "r²SCAN single point (8 atoms, 144 k-points, spin-polarised, light settings): 19 s on 16 vCPUs (AMD EPYC).", "r²SCAN relaxation, 3 runs (8 atoms): from 28 s (400 k-points, 6 steps) to 56 s (162 k-points, spin-polarised, 4 steps) on 16 vCPUs (AMD EPYC), summing to 2.2 min.", "r²SCAN single point with band energies (8 atoms, 240 k-points, bands at 168 k-points): 30 s on 16 vCPUs (AMD EPYC).", "r²SCAN single point with density of states (8 atoms, 96 k-points, 768-point k-mesh for the density of states): 16 s on 16 vCPUs (AMD EPYC).", "r²SCAN+SOC single point with density of states (8 atoms, 96 k-points, 768-point k-mesh for the density of states): 86 s on 16 vCPUs (AMD EPYC).", "Together these used 1.8 vCPU-hours."]}}